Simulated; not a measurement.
{"formula": "Na2PbOsO6", "space_group": "C2/m", "property": "spin–orbit splittings at the band edges", "method": {"name": "r²SCAN with spin–orbit coupling", "program": "dft", "known_error": "In our tests on 11 semiconductors with no atom heavier than tellurium, r²SCAN's split-off energies were typically 5% under the measured ones (in Carrier and Wei, arXiv:cond-mat/0403409), while its gaps are usually too narrow, and its spin splittings have had only one test against measurement (Sakano et al., arXiv:1205.3005)."}, "notes": ["The bands, and so the gap, were made self-consistent with spin–orbit coupling, with no atom moved."], "caution": "The crystal's structure or ground state is in some doubt; see the notes after the results.", "values": {"r²SCAN_gap_without_the_coupling_eV": 0.07, "r²SCAN_gap_with_the_coupling_eV": 0.0}, "structure": {"cell": {"a": 9.723, "b": 5.822, "c": 5.753, "beta": 123.3}, "sites": [["Na", "4i", 0.246, 0, 0.7143], ["Pb", "2a", 0, 0, 0], ["Os", "2d", 0, 0.5, 0.5], ["O", "4i", 0.2977, 0, 0.1597], ["O", "8j", 0.0764, 0.2759, 0.37]], "relaxed_in": "r²SCAN", "starting_structure": "a calculated one from the Alexandria database"}, "ground_state": {"method": "r²SCAN", "program": "dft", "energy_above_hull_meV_per_atom": 71, "magnetic_order": "none"}, "notes_on_the_results": {"notes": ["With the coupling any gap is under 0.05 eV in this functional, so there are no band edges to tell of.", "HSE06 with the coupling keeps a gap, of 0.31 eV.", "The remaining notes are on the crystal's structure and ground state.", "In r²SCAN, a gap as narrow as this crystal's is often half the real one, or less."]}, "run_times": {"this_property": ["r²SCAN+SOC single point with band energies (10 atoms, 5×5×5 k-mesh, with a search for the band edges over many further k-points): 25 s on 16 vCPUs (Intel Xeon)."]}}